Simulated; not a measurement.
{"fragment": "NH2NH", "formula": "H3N2", "covered_by": "O*, 7 in the cell, or 6.2 a nm²", "face": "Mo(110)", "about": "Part of a network of reactions for the thermal atomic layer deposition of Mo on itself. The slab was cut from the crystal at rev-vdW-DF2's lattice (a = 3.149 Å), and is 6.7 Å thick, with its lowest 50% of atoms held. In rev-vdW-DF2's tests of this slab with Cl, CO and an adatom, a finer k-mesh than the energies' moved an energy of adsorption by up to 0.03 eV (1.5%), a wider cell (where the site was the same) by 0.02 eV (0.8%), and more held layers by 0.02 eV (0.9%), where the percentages are of those energies' mean size. ", "method": "Plane-wave PAW DFT in our DFT code. rev-vdW-DF2 made the structures and vibrations, from starts that learned potentials proposed, and r²SCAN+rVV10, optB88-vdW and RPBE are single points on those structures. optB88-vdW is close kin to rev-vdW-DF2, so their agreement shows little. RPBE has no dispersion, so it binds large fragments too weakly, to the slab and to each other. A star marks what is adsorbed. Energies are electronic, with no zero-point energy unless they say so. PET-MAD ran with D3 dispersion. The slab is Mo64, with its lowest 32 atoms held, in a cell of 1.12 nm² by 22.5 Å, with a dipole correction. Its k-mesh is 2×2 shifted for structures and 3×3 for energies, which are extrapolated from a Gaussian smearing of 0.2 eV. Each energy had a search for lower electronic states. rev-vdW-DF2's also tested for a magnet, and the other methods have spin only where it found one. In a bond or a structure the slab's atoms are marked (s) and the layer's (l), and z is from the slab's highest atom under the layer alone. Atoms count as bonded within 1.22 times the sum of their covalent radii plus 0.1 Å, and hollows of different stacking aren't told apart. Wavenumbers are with the slab held still, so by the reduced mass the stretch of a bond to one of its atoms is too low, by up to about half where that atom is much the lighter. The layer is held still too, so the stretch of a heavy atom's bond to one of its light atoms can be several times too low. The layer's copies are spectators, and whatever the equation names is added to them. Every structure has that same count, which stay whole on the slab but are arranged anew, and its energy is taken against the layer alone, as its own search arranged it, which needn't be the lowest way. What is added can squeeze the spectators into the rest of a small cell, which can cost more than on a wide face at this coverage. Only a metal atom that is added, bare or in a complex, may bond to spectators, and not if one of its ligands is their like. Any other bond to one counts as another species, and so as another step. Whether such a layer would form, or last at a process's temperature, isn't tested here.", "the_layer_alone_in_rev-vdW-DF2": {"copies_by_their_bonds": {"O to 3 Mo": 7}}, "known_errors": ["Against 9 binding energies of H, O and small molecules on Ru, Rh and Ir, derived from measurements, the mean absolute error was 0.33 eV (29% of the mean size) in rev-vdW-DF2, 0.49 (43%) in r²SCAN+rVV10, 0.33 (29%) in optB88-vdW and 0.29 (25%) in RPBE. In rev-vdW-DF2, all of them were too strong. RPBE's error is mostly that of NH₃ and two alkanes, which it binds too weakly or not at all. In rev-vdW-DF2, 7 differences between them of over 0.2 eV (0.61 on average) were 25% off, and 100% had the right sign. So rev-vdW-DF2 missed our pass mark (0.2 eV and 25%, with differences under 50% off and 85% right in sign). Trends between faces are barely tested. No measured case had a halogen, a precursor or a large ligand, or was on Mo or a compound.", "That check is of clean faces. Among spectators only two values were checked, water's binding among O on Ru and CO's barrier to burning among O on Rh (with 0.44 of a layer, against the measured 0.5), and the mean absolute error was 0.18 eV (20% of the mean size) in rev-vdW-DF2, 0.33 (37%) in r²SCAN+rVV10, 0.18 (21%) in optB88-vdW and 0.27 (30%) in RPBE. These are too few for a pass.", "A lower arrangement may exist. A fragment that is no step's reactant has seldom had such a start.", "Of 161 random states and tops on covered faces, a search twice as long from another seed found one lower by over 0.1 eV for 29 (18%), by 1.12 eV at most, and only a higher one for 25. It found one for 1 of the 2 that had none.", "In 14 random cases with no spin in the narrower cells, VASP's r²SCAN+rVV10 gave the saddles' heights over their two ends within 0.008 eV of this program's on average (1.0% of their mean size), and 0.04 eV at worst."], "search": "The learned potential PET-MAD relaxed 72 starts, and then 32 changes to the lowest. Another learned potential relaxed the lowest again. DFT relaxed 3 of the proposed structures.", "reaction": "2 NH3(g) → NH2NH* + 1.5 H2(g)", "its_energy_eV": {"covered": {"rev-vdW-DF2": -0.49, "r²SCAN+rVV10": -0.48, "optB88-vdW": -0.49, "RPBE": 0.57, "range": "1.06 eV, 209% of their mean size (0.01 eV without RPBE)", "signs": "differ, but only by RPBE's"}, "clean": {"rev-vdW-DF2": -0.38, "r²SCAN+rVV10": -0.35, "optB88-vdW": -0.4, "RPBE": 0.56}}, "rise_from_the_clean_face_eV": {"rev-vdW-DF2": -0.11, "r²SCAN+rVV10": -0.13, "optB88-vdW": -0.09, "RPBE": 0.02, "range": "0.15 eV, of values near zero (0.04 eV without RPBE)", "signs": "too near zero to tell"}, "in_rev-vdW-DF2": {"bonded": "N to 2 Mo; N to 1 Mo", "bonded_on_the_clean_face": "N to 2 Mo; N to 1 Mo", "bonds_to_the_slab_Å": {"N1–Mo(s)": [2.12, 2.19], "N3–Mo(s)": [2.3]}, "own_bonds_Å": {"N1–H2": 1.03, "N1–N3": 1.45, "N3–H4": 1.03, "N3–H5": 1.03}, "bader_charge_e": -0.4, "bader_charges_e": {"N1": -0.8, "H2": 0.36, "N3": -0.74, "H4": 0.39, "H5": 0.38}, "work_function_eV": {"the_layer_alone": 5.21, "with_it": 4.41}, "wavenumbers_cm-1": "190 221 366 408 490 584 700 894 1088 1213 1314 1539 3274 3314 3362", "to_the_nearest_spectators_Å": ["N3–O(l) 2.78", "N1–O(l) 2.88", "N3–O(l) 4.58"], "structure_Å": "N1 0.00 0.00 1.66; H2 -0.01 -0.60 2.50; N3 0.14 1.40 2.03; H4 1.01 1.52 2.57; H5 -0.66 1.70 2.60; Mo(s) -1.37 -0.36 -0.01; Mo(s) 1.32 -0.43 0.06; Mo(s) 0.24 2.32 -0.07; O(l) 2.68 0.69 1.16; O(l) -2.76 0.66 1.15; O(l) 0.89 5.82 1.12"}, "run_times": ["a search for a fragment's layers with the learned potential PET-MAD (89 atoms): 1,288 s on 16 vCPUs (AMD EPYC).", "anneals by molecular dynamics, and relaxations with a learned potential, and not DFT (71 atoms): 128 s on one shared H100.", "relaxations with a learned potential, and not DFT, 2 runs (71 to 76 atoms): 1 to 2 s each on one shared H100.", "rev-vdW-DF2 relaxation of a slab in our DFT code, 7 runs (71 to 76 atoms): 40 to 107 s each on 16 vCPUs (AMD EPYC).", "rev-vdW-DF2 single point on a slab in our DFT code, with a search for lower electronic states, 3 runs (71 to 76 atoms): 17 to 601 s each on 16 vCPUs (AMD EPYC, Intel Xeon).", "a search for a fragment's poses with the learned potential PET-MAD (69 atoms): 88 s on 16 vCPUs (AMD EPYC).", "a search for a fragment's poses among spectators with the learned potential PET-MAD (76 atoms): 179 s on 16 vCPUs (AMD EPYC).", "r²SCAN+rVV10 single point on a slab in our DFT code, with a search for lower electronic states, 2 runs (71 to 76 atoms): 104 to 161 s each on 16 vCPUs (AMD EPYC).", "optB88-vdW single point on a slab in our DFT code, with a search for lower electronic states, 2 runs (71 to 76 atoms): 49 to 147 s each on 16 vCPUs (AMD EPYC, Intel Xeon).", "RPBE single point on a slab in our DFT code, with a search for lower electronic states, 2 runs (71 to 76 atoms): 34 to 109 s each on 16 vCPUs (AMD EPYC).", "rev-vdW-DF2 force constants of an adsorbate by finite differences in our DFT code (76 atoms): 475 s on 16 vCPUs (AMD EPYC)."]}